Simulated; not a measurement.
{"formula": "CrZrF6", "space_group": "I4/mmm", "property": "vacancy", "of": {"defect": "Cr vacancy", "charge": 0}, "method": {"name": "r²SCAN+U (U = 1 eV on Cr) supercell, relaxed in a fixed cell", "program": "dft", "known_error": ""}, "notes": ["It is in an antiferromagnetic supercell of 64 atoms that repeats every 11.4 Å.", "With a U, the energy of elemental Cr has a shift that is fitted to measured formation enthalpies.", "Only the neutral defect was calculated, though in a crystal with a gap a charged one may cost less.", "The remaining notes are on the crystal's structure and ground state.", "In our tests on five chlorides and bromides, the gap in r²SCAN with a U was up to 1.5 eV too narrow. We have tested no fluoride, whose gap may be several eV too narrow.", "r²SCAN+U can choose the wrong magnetic order, or give one to a crystal that really has none.", "With a U, an order of the d orbitals can distort a crystal far more than it really does."], "caution": "Some of these results are doubtful; see the notes after them.", "structure": {"cell": {"a": 5.701, "c": 8.592}, "sites": [["Cr", "2a", 0, 0, 0], ["Zr", "2b", 0, 0, 0.5], ["F", "4e", 0, 0, 0.2689], ["F", "8h", 0.2484, 0.2484, 0]], "relaxed_in": "r²SCAN+U (U = 1 eV on Cr)", "starting_structure": "a calculated one from the Materials Project"}, "values": {"formation_energy_with_its_atom_put_in_its_element_eV": 1.95, "element_as": "Cr's fitted energy", "change_of_net_moment_muB": null}, "ground_state": {"method": "r²SCAN+U", "program": "dft", "energy_above_hull_meV_per_atom": 37, "magnetic_order": "antiferromagnetic"}, "notes_on_the_results": {"notes": ["Relaxing moves the nearest atoms: 6 F by 0.10 to 0.30 Å outwards.", "It has a net moment of 4.56 μB. This cell's electrons don't divide between the spins in whole numbers, as a lone defect's would, so its moment is unsure. The crystal's gap in r²SCAN+U is 1.77 eV, and the vacancy leaves 2.0 empty states in it, about 1.0 eV above the valence band, and 3.0 empty states in it, about 1.5 eV above the valence band, and 1.0 holes in the valence band or near it. Further empty levels lie down to about 0.1 eV under the conduction band. Electrons or holes crowd the band of so small a cell, and an estimate of that, 0.23 eV, has been taken off the energy. Even so, the vacancy's energy can lie 0.5 eV from a lone one's.", "If Cr's charge in the crystal is +2, as was assumed, its vacancy leaves two holes. A U can hold them on single atoms, so relaxations were started with them on chosen atoms, and with none chosen. In the lowest, they go partly to 1 Cr at 8.1 Å from the empty site. The moment within that atom's sphere is 2.4 μB, against 3.2 in the crystal. Of the three starts, two ended in that state. The start on 1 Cr at 5.7 Å and 1 Cr at 8.1 Å ended with them on 1 Cr at 5.7 Å and 1 Cr at 8.1 Å, 0.09 eV higher. No start put a lone hole on a single anion. Other placements may be lower.", "A learned potential (PET-OMat) finds the crystal itself ready to distort, which may be its own error, so DFT started from the undistorted crystal. There was no general search for other minima, and one may be lower. Four further starting structures for DFT had a new bond between two of the vacancy's anions, or one anion moved into the empty site. Those gave no clearly lower form. Also relaxed: the same site from a starting structure with bonded anions, 0.04 eV higher (its largest move is F's 0.51 Å); the same site from a starting structure with bonded anions, 0.09 eV higher, but 0.14 eV lower without our estimates for crowded bands (its largest move is F's 0.36 Å).", "The crystal lies above a mixture that has elemental Cr, so Cr's chemical potential in it may be above the element's, which would raise the energy by as much.", "The remaining notes are on the crystal's structure and ground state.", "The crystal's relaxation began in space group Fm-3m with 8 atoms in the primitive cell, and didn't keep that symmetry.", "The lowest calculated mixture of competing phases rests on the fitted energy of Cr, with which that metal's compounds are usually off by 0.1 eV for each of its atoms, and seldom by over 0.3. Alloys and other metal-rich compounds of Cr are left out in r²SCAN+U, and one of them might lower the mixture."]}, "run_times": {"this_property": ["The learned potential PET-OMat, relaxations of a supercell with a vacancy (63 atoms, 1 defect position): 2.1 min on 16 vCPUs (AMD EPYC).", "r²SCAN+U relaxation in a fixed cell, 16 runs (2×2×2 k-mesh, spin-polarised): from 38 s (63 atoms, 11 steps) to 6.5 min (63 atoms, 23 steps) on 16 vCPUs (AMD EPYC), summing to 51 min.", "r²SCAN+U single point, 2 runs (16 atoms, spin-polarised): 15 s (32 k-points) and 20 s (64 k-points) on 4 vCPUs (AMD EPYC).", "r²SCAN+U single point, 3 runs (63 atoms, 16 k-points, spin-polarised): 34 to 60 s each on 16 vCPUs (AMD EPYC), summing to 2.4 min.", "Together these used 15 vCPU-hours.", "Its runs, timed or not, include those on the perfect crystal, but not any shared ones behind its element's energy."]}}